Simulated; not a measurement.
{"formula": "Ta6WRu3", "space_group": "P2_1/m", "property": "plasma frequency and Fermi velocity", "method": {"name": "r²SCAN", "program": "The DFT code and BoltzTraP2 26.3.1", "known_error": "In our tests on 28 metals, its plasma frequencies missed the measured ones by 13% in the median and were mostly too high, most of all in the magnets Fe and FeSn, at 1.7 and 2.6 times the measured."}, "notes": ["BoltzTraP2 interpolated the bands from 3435 irreducible k-points. The sums over the Fermi surface are at 300 K, without spin–orbit coupling. The plasma frequency is Drude's, unscreened. All electrons are taken to have one mean free path λ, which isn't calculated. Correlations that make electrons heavier are left out."], "values": {"plasma_frequency_eV": 3.44, "rms_fermi_velocity_1e5_m_per_s": 4.83, "resistivity_times_mean_free_path_1e-16_ohm_m2": 21.5, "lowest_plasma_frequency_eV": 3.24, "highest_plasma_frequency_eV": 3.58, "resistivity_times_mean_free_path_along_best_axis_1e-16_ohm_m2": 20.0, "resistivity_times_mean_free_path_along_worst_axis_1e-16_ohm_m2": 23.9}, "structure": {"cell": {"a": 7.837, "b": 4.505, "c": 9.594, "beta": 105.67}, "sites": [["Ta", "2e", 0.0486, 0.25, 0.3999], ["Ta", "2e", 0.2515, 0.25, 1.0002], ["Ta", "2e", 0.3478, 0.25, 0.3028], ["Ta", "2e", 0.4478, 0.25, 0.6008], ["Ta", "2e", 0.6502, 0.25, 0.1993], ["Ta", "2e", 0.8511, 0.25, 0.8007], ["W", "2e", 0.5493, 0.25, 0.8986], ["Ru", "2e", 0.1447, 0.25, 0.6987], ["Ru", "2e", 0.7581, 0.25, 0.4974], ["Ru", "2e", 0.9494, 0.25, 0.1008]], "relaxed_in": "r²SCAN", "starting_structure": "a calculated one from the Alexandria database"}, "ground_state": {"method": "r²SCAN", "program": "dft", "energy_above_hull_meV_per_atom": 10, "magnetic_order": "none"}, "notes_on_the_results": {"notes": ["The plasma frequency is 3.58 eV at 17° from c, 3.49 along b and 3.24 at 17° from the normal to the bc plane, with a root mean square of 3.44. On their own k-mesh, these sums have 0.32 states per eV and atom at the Fermi level.", "The resistivity times λ is 20.0 × 10⁻¹⁶ Ω m² at 18° from c, 21.1 along b and 23.9 at 18° from the normal to the bc plane, with a harmonic mean of 21.5."]}, "run_times": {"this_property": ["r²SCAN single point with band energies, 14 runs (20 atoms, 140 k-points): from 15 s (bands at 66 k-points) to 2.8 min (bands at 640 k-points) on 16 vCPUs, summing to 17 min.", "BoltzTraP2, band interpolation and Boltzmann transport, 4 runs (20 atoms, 9 bands): from 3 s (66 irreducible k-points) to 13 s (1,280 irreducible k-points) on 4 vCPUs (AMD EPYC), summing to 27 s.", "BoltzTraP2, band interpolation and Boltzmann transport (20 atoms, 9 bands, 3,435 irreducible k-points): 24 s on 32 vCPUs (AMD EPYC).", "Together these used 4.9 vCPU-hours."]}}